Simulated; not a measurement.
{"material": "amorphous SiO₂/largely crystalline HfO₂ with an oxide layer of 50% Lu and 50% Nd", "family": "dipole layers between amorphous silica and largely crystalline hafnia", "design": {"dopant": "Lu", "codopant": "Nd", "share": 50}, "added_cations_1e14_per_cm2": {"Lu": 3.63, "Nd": 3.63}, "method": "Learned potentials made this structure. NEP89 quenched the two films, and PET-MAD relaxed them, and then, with every mass set to 25 u, melted the middle of the stack at 5000 K, held it at 3200 K for 4.5 ps, cooled it to 1400 K in 9 ps and then to 100 K, and relaxed it. r²SCAN in our DFT code at 500 eV (PAW, Γ point, dipole correction) then relaxed it for up to 12 steps, towards 0.12 eV/Å. Atoms tagged 0 stayed where the potentials put them, and those tagged 2 moved as one body. The undoped stacks' and crystalline oxides' values were calculated beforehand in our DFT code, with the same PAW files. A threshold shift is the vacuum step of a blank, which is the same stack with a layer of HfO₂, less this stack's. The learned potential is poor for open 4f shells, so it melted La in place of Nd, and only the DFT relaxation tells the two apart. There Nd is trivalent, with its 4f electrons held in the core, so their levels are left out of the gap.", "check_against_measurements": "This method missed its check: for six elements, differences between mean shifts were 0.32 V off, where 0.25 was allowed and predicting no change gives 0.44. That supports a large change's direction, and not its size. The other quantities are unchecked. No measured shift was compared for Lu. No measured shift was compared for Nd.", "limits": "There is no silicon channel, gate metal or fixed charge, and the layer was put at the interface by hand. The potentials have no explicit long-range electrostatics. PET-MAD's energies favour large dipoles more than r²SCAN's do, so it probably exaggerates differences between layers. The slab's free faces can set its gap. The melt's height is fixed by an assumed volume for each oxide, which the added thickness mostly repeats.", "note": "This is one small glass. Its step scatters from glass to glass by 0.6 to 1.2 V, depending on the layer, so only the mean of many is a prediction. A state's shares are as our DFT code divides it among the atoms, and another division would give other shares.", "caution": "Some of these results are doubtful; see the notes after them.", "zero_of_the_shifts": "The blank only adds HfO₂ to HfO₂, which should shift nothing, yet its vacuum step lies 0.26 ± 0.05 V from that of the stack with no layer, for an unknown cause. So the zero of these shifts is unsure by about that much, and those from the blank were mostly more negative than the measured ones.", "threshold_shift_of_all_cells_V": {"mean": -0.295, "standard_error": 0.064, "cells": 128, "mean_from_the_stack_with_no_layer": -0.03}, "r2SCAN": {"vacuum_step_hafnia_less_silica_eV": -1.854, "slab_gap_eV": 3.799, "highest_filled_state_shares": {"O": 0.92, "Si": 0.01, "Hf": 0.02, "Nd": 0.01, "Lu": 0.03}, "lowest_empty_state_shares": {"O": 0.39, "Si": 0.0, "Hf": 0.61, "Nd": 0.0, "Lu": 0.0}, "threshold_shift_V": 0.214, "largest_force_left_eV_per_angstrom": 0.06, "dopants": {"Lu": {"effective_coordination_number": 5.49, "oxygen_bond_angstrom": 2.22, "share_of_its_oxygens_on_Si": 0.43, "share_of_its_oxygens_on_Hf": 0.57}, "Nd": {"effective_coordination_number": 4.82, "oxygen_bond_angstrom": 2.383, "share_of_its_oxygens_on_Si": 0.47, "share_of_its_oxygens_on_Hf": 0.47}}, "Si_O_Si_bridges": 40, "oxygens_on_one_Si": 15, "O_O_bonds": 0}, "HSE06_on_that_structure": {"vacuum_step_hafnia_less_silica_eV": -2.016, "slab_gap_eV": 4.848}, "structure_from_the_learned_potentials": {"cell_angstrom": [10.5, 10.5, 29.0], "elements": "O O Si O Si O Si O O O O Si O Si O O Si O O O O O O Si O O O O Si O O O Si Si Si O O Si O O Si O Si O O Si Si O O Si O Si Si O Si Si O O O O O O O O O O O Si O O Si Si O O Hf Hf O O O Hf Hf O O O O Hf Hf O Hf O Hf Hf O O O O O O O Hf Hf O O O O O O O O O Hf Hf O O O Hf Hf O O Hf O Hf O O O O Hf O Hf Hf O Hf Hf O O O O O Hf O Hf O O O O O Nd O Lu Lu Lu O O O Nd Nd O Nd O O Lu O O O", "tags": "00001100111011010101000000110000100001011011001110101111010001100100101011122122111212212221211121221111211112211212122221222111222112221212122111111111111111111111", "positions_angstrom": [[2.664, 7.051, 7.428], [5.564, 3.476, 7.899], [6.219, 0.589, 6.929], [2.446, 10.055, 8.839], [4.353, 3.927, 11.687], [7.957, 2.197, 10.556], [6.163, 3.412, 6.399], [1.375, 8.033, 5.395], [7.42, 9.726, 16.028], [6.66, 6.691, 10.093], [0.073, 7.589, 12.217], [8.824, 4.387, 7.217], [5.041, 5.412, 11.858], [4.396, 1.465, 13.729], [7.292, 1.156, 8.041], [0.618, 5.397, 10.92], [5.41, 6.345, 5.905], [4.085, 6.967, 9.843], [6.736, 7.254, 5.596], [0.191, 10.072, 10.213], [0.376, 8.959, 7.646], [8.032, 5.595, 7.897], [9.531, 3.603, 8.457], [0.558, 3.048, 8.479], [3.46, 4.846, 8.478], [6.916, 9.828, 6.195], [7.086, 10.265, 10.449], [5.008, 0.07, 13.045], [0.179, 8.973, 6.048], [4.008, 6.889, 5.211], [3.392, 2.081, 8.499], [5.607, 4.732, 5.581], [1.199, 3.959, 11.338], [7.649, 8.38, 6.387], [3.836, 6.4, 8.355], [9.908, 4.815, 6.076], [5.872, 1.86, 5.932], [7.727, 8.115, 16.195], [5.21, 6.528, 7.504], [1.211, 7.762, 9.816], [0.448, 4.101, 14.174], [7.77, 8.082, 7.997], [5.274, 6.812, 10.958], [9.217, 6.9, 9.927], [9.162, 8.438, 5.749], [3.307, 0.58, 7.877], [7.891, 6.81, 9.007], [0.19, 3.116, 15.475], [0.496, 3.363, 12.689], [0.934, 4.253, 5.971], [2.762, 4.107, 11.724], [4.21, 3.451, 8.763], [7.498, 1.022, 9.627], [2.822, 9.444, 12.088], [1.027, 9.263, 9.117], [4.159, 9.072, 12.848], [0.987, 2.714, 5.349], [4.782, 3.334, 10.264], [1.383, 4.032, 7.5], [1.86, 5.415, 5.337], [4.829, 0.07, 7.625], [1.056, 3.002, 10.022], [5.091, 1.749, 15.153], [2.594, 0.757, 6.422], [7.766, 3.491, 6.417], [9.617, 5.077, 14.198], [0.278, 0.039, 5.542], [2.464, 6.873, 5.808], [5.173, 8.054, 12.002], [0.528, 1.597, 7.731], [0.138, 6.928, 10.717], [1.073, 1.298, 6.201], [4.118, 10.193, 16.492], [1.563, 0.304, 16.444], [5.82, 3.596, 18.054], [2.486, 8.745, 23.368], [1.016, 8.748, 21.975], [4.622, 3.526, 19.988], [8.987, 8.756, 21.767], [2.488, 1.743, 23.368], [8.874, 8.721, 19.575], [10.167, 0.022, 20.118], [7.687, 7.041, 19.993], [1.341, 10.497, 23.789], [2.831, 3.545, 16.436], [2.488, 5.241, 23.366], [10.404, 3.495, 22.252], [1.011, 9.069, 14.516], [7.741, 5.247, 23.352], [3.786, 6.994, 23.738], [5.15, 6.996, 22.262], [3.688, 1.577, 19.714], [3.784, 10.494, 23.743], [3.836, 8.386, 14.316], [8.163, 2.023, 14.648], [9.019, 7.764, 15.321], [8.987, 1.746, 21.77], [1.672, 5.165, 14.337], [1.019, 5.244, 21.969], [5.148, 10.496, 22.265], [3.553, 5.436, 19.716], [10.264, 6.966, 20.056], [7.285, 4.958, 18.549], [4.691, 5.509, 18.037], [3.733, 8.75, 21.782], [2.448, 7.158, 19.823], [10.077, 1.48, 17.914], [4.945, 6.965, 20.157], [1.97, 5.033, 18.621], [6.263, 8.747, 21.969], [5.152, 3.495, 22.262], [8.99, 5.377, 19.582], [9.773, 3.482, 19.96], [6.265, 1.744, 21.976], [2.453, 10.421, 19.976], [10.406, 6.996, 22.251], [3.749, 8.788, 19.626], [9.038, 6.999, 23.72], [6.595, 10.494, 23.787], [7.74, 8.747, 23.354], [8.991, 5.248, 21.767], [6.317, 6.909, 18.428], [1.34, 3.496, 23.789], [9.036, 10.498, 23.731], [3.737, 1.742, 21.782], [4.957, 0.05, 20.102], [2.577, 8.996, 15.828], [5.291, 8.653, 18.304], [7.742, 1.745, 23.358], [10.402, 10.498, 22.255], [3.785, 3.491, 23.738], [8.829, 1.596, 19.467], [1.079, 0.007, 18.492], [6.265, 5.247, 21.968], [6.596, 3.499, 23.783], [1.343, 6.993, 23.784], [7.725, 10.354, 19.22], [9.035, 3.497, 23.723], [1.088, 7.012, 18.285], [3.737, 5.242, 21.782], [3.321, 1.556, 16.235], [1.019, 1.747, 21.973], [6.597, 6.998, 23.782], [10.077, 5.447, 17.846], [8.024, 7.986, 17.824], [7.373, 2.299, 18.201], [7.565, 0.975, 12.576], [9.54, 0.109, 13.142], [6.095, 0.02, 17.565], [0.887, 3.489, 17.582], [0.243, 7.016, 14.386], [1.87, 7.046, 16.3], [4.742, 1.804, 17.936], [2.852, 1.328, 14.193], [8.134, 3.948, 15.635], [9.762, 0.352, 15.346], [4.807, 2.786, 12.781], [3.763, 5.373, 15.657], [5.858, 4.09, 16.182], [6.494, 7.028, 16.254], [0.753, 9.665, 12.227], [10.415, 8.795, 18.181], [2.144, 1.921, 18.462], [2.406, 8.831, 18.001]]}, "structure_after_r2SCAN": {"cell_angstrom": [10.5, 10.5, 29.0], "elements": "O O Si O Si O Si O O O O Si O Si O O Si O O O O O O Si O O O O Si O O O Si Si Si O O Si O O Si O Si O O Si Si O O Si O Si Si O Si Si O O O O O O O O O O O Si O O Si Si O O Hf Hf O O O Hf Hf O O O O Hf Hf O Hf O Hf Hf O O O O O O O Hf Hf O O O O O O O O O Hf Hf O O O Hf Hf O O Hf O Hf O O O O Hf O Hf Hf O Hf Hf O O O O O Hf O Hf O O O O O Nd O Lu Lu Lu O O O Nd Nd O Nd O O Lu O O O", "tags": "00001100111011010101000000110000100001011011001110101111010001100100101011122122111212212221211121221111211112211212122221222111222112221212122111111111111111111111", "positions_angstrom": [[2.664, 7.051, 7.428], [5.564, 3.476, 7.899], [6.219, 0.589, 6.929], [2.446, 10.055, 8.839], [4.421, 4.001, 11.654], [7.9, 2.161, 10.548], [6.163, 3.412, 6.399], [1.375, 8.033, 5.395], [7.105, 10.08, 15.405], [6.674, 6.745, 10.097], [0.008, 7.716, 12.1], [8.824, 4.387, 7.217], [5.056, 5.503, 11.849], [4.442, 1.624, 13.635], [7.292, 1.156, 8.041], [0.781, 5.509, 10.815], [5.41, 6.345, 5.905], [4.079, 6.998, 9.83], [6.736, 7.254, 5.596], [0.095, 10.204, 10.055], [0.376, 8.959, 7.646], [8.032, 5.595, 7.897], [9.531, 3.603, 8.457], [0.558, 3.048, 8.479], [3.46, 4.846, 8.478], [6.916, 9.828, 6.195], [7.023, 10.221, 10.405], [4.958, 0.169, 12.993], [0.179, 8.973, 6.048], [4.008, 6.889, 5.211], [3.392, 2.081, 8.499], [5.607, 4.732, 5.581], [1.27, 4.051, 11.27], [7.649, 8.38, 6.387], [3.836, 6.4, 8.355], [9.908, 4.815, 6.076], [5.872, 1.86, 5.932], [7.421, 8.498, 15.715], [5.21, 6.528, 7.504], [1.224, 7.883, 9.816], [0.282, 4.422, 13.938], [7.77, 8.082, 7.997], [5.277, 6.891, 10.93], [9.249, 6.876, 9.872], [9.162, 8.438, 5.749], [3.307, 0.58, 7.877], [7.898, 6.812, 8.995], [0.038, 3.506, 15.263], [0.436, 3.539, 12.565], [0.934, 4.253, 5.971], [2.823, 4.113, 11.744], [4.21, 3.451, 8.763], [7.488, 0.976, 9.613], [2.766, 9.605, 11.983], [1.004, 9.337, 9.076], [4.087, 9.197, 12.743], [0.987, 2.714, 5.349], [4.818, 3.384, 10.244], [1.383, 4.032, 7.5], [1.86, 5.415, 5.337], [4.829, 0.07, 7.625], [1.112, 3.044, 10.001], [5.102, 1.888, 15.08], [2.594, 0.757, 6.422], [7.766, 3.491, 6.417], [9.409, 5.335, 13.93], [0.278, 0.039, 5.542], [2.464, 6.873, 5.808], [5.111, 8.143, 11.964], [0.528, 1.597, 7.731], [0.162, 6.987, 10.648], [1.073, 1.298, 6.201], [3.767, 10.637, 16.235], [1.291, 0.724, 16.051], [5.542, 4.129, 17.532], [2.219, 9.281, 22.916], [0.749, 9.284, 21.522], [4.375, 4.048, 19.55], [8.72, 9.292, 21.315], [2.221, 2.279, 22.915], [8.577, 9.276, 19.083], [9.879, 0.541, 19.673], [7.426, 7.611, 19.54], [1.073, 11.032, 23.336], [2.72, 4.035, 16.104], [2.22, 5.777, 22.913], [10.137, 4.03, 21.8], [0.822, 9.34, 14.277], [7.474, 5.783, 22.9], [3.518, 7.53, 23.286], [4.883, 7.532, 21.81], [3.475, 2.08, 19.284], [3.517, 11.03, 23.291], [3.699, 8.518, 14.208], [8.076, 2.113, 14.404], [8.783, 8.202, 14.932], [8.72, 2.282, 21.318], [1.477, 5.526, 14.04], [0.752, 5.78, 21.517], [4.881, 11.031, 21.812], [3.33, 5.936, 19.278], [9.983, 7.514, 19.618], [6.944, 5.479, 18.223], [4.409, 6.028, 17.547], [3.466, 9.285, 21.33], [2.223, 7.654, 19.451], [9.852, 1.978, 17.501], [4.705, 7.478, 19.706], [1.674, 5.514, 18.343], [5.995, 9.283, 21.516], [4.884, 4.03, 21.81], [8.694, 5.904, 19.138], [9.524, 4.011, 19.496], [5.998, 2.28, 21.523], [2.216, 10.935, 19.547], [10.139, 7.532, 21.798], [3.518, 9.302, 19.191], [8.77, 7.535, 23.268], [6.327, 11.029, 23.334], [7.472, 9.283, 22.902], [8.723, 5.784, 21.315], [6.044, 7.428, 17.987], [1.073, 4.032, 23.336], [8.769, 11.034, 23.278], [3.469, 2.278, 21.329], [4.708, 0.558, 19.698], [2.356, 9.36, 15.566], [5.047, 9.177, 17.863], [7.475, 2.28, 22.906], [10.135, 11.034, 21.803], [3.518, 4.027, 23.286], [8.555, 2.139, 18.962], [0.815, 0.502, 18.104], [5.998, 5.783, 21.516], [6.328, 4.035, 23.331], [1.076, 7.529, 23.331], [7.47, 10.926, 18.633], [8.768, 4.033, 23.271], [0.832, 7.478, 17.964], [3.469, 5.778, 21.329], [3.003, 2.033, 15.948], [0.751, 2.283, 21.521], [6.329, 7.533, 23.329], [9.808, 5.963, 17.437], [7.731, 8.501, 17.344], [7.23, 2.958, 17.59], [7.396, 0.972, 12.488], [9.394, 0.185, 12.914], [5.807, 0.535, 16.884], [0.643, 3.992, 17.266], [0.039, 7.273, 14.219], [1.683, 7.393, 16.014], [4.534, 2.304, 17.55], [2.863, 1.706, 13.921], [7.947, 4.047, 15.267], [9.527, 0.38, 15.111], [5.001, 2.876, 12.698], [3.606, 5.922, 15.216], [5.67, 4.578, 15.662], [6.19, 7.44, 15.815], [0.647, 9.826, 12.055], [10.118, 9.326, 17.684], [1.93, 2.374, 17.996], [2.09, 9.272, 17.658]]}, "notes_on_the_results": {"known_limit": "Where our DFT code holds a lanthanide's 4f shell in the core, it uses pslibrary's PAW files with an added f projector. That projector was set by agreement with VASP, so a repeat in VASP isn't wholly independent. "}, "run_times": ["melt and quench of 2 cells with the learned potential PET-MAD, 64 runs (164 atoms): 2,451 to 6,297 s each on 4 vCPUs (AMD EPYC, Intel Xeon).", "r²SCAN relaxation in our DFT code, 128 runs (164 atoms): 128 to 1,250 s each on 16 vCPUs (AMD EPYC, Intel Xeon).", "HSE06 single point in our DFT code, 4 runs (164 atoms): 422 to 1,020 s each on 16 vCPUs (AMD EPYC, Intel Xeon)."]}